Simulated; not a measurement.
{"step": "CH2CHC* → CHCHC* + H*", "face": "ZrSi₂(021)", "about": "Part of a network of reactions for the thermal atomic layer deposition of ZrSi2 on itself. The slab was cut from the crystal at rev-vdW-DF2's lattice (a = 3.698, b = 14.789, c = 3.674 Å), and is 8.9 Å thick, with its lowest 56% of atoms held and Si outermost. In rev-vdW-DF2 it had the lowest surface energy, by only 2.8%, of 36 endings of 9 low-index faces that aren't polar, each in its smallest cell, at chemical potentials midway between those of the film's equilibria with its two neighbouring solids. In rev-vdW-DF2's tests of this slab with Cl, CO and an adatom, a finer k-mesh than the energies' moved an energy of adsorption by up to 0.02 eV (1.3%), a wider cell (where the site was the same) by 0.03 eV (2.3%), and more held layers by 0.10 eV (7.1%), where the percentages are of those energies' mean size. By rev-vdW-DF2's static energies this ending would take up more Si even at the film's Si-poor limit, so a lone fragment here binds to a face that would probably be partly covered.", "method": "Plane-wave PAW DFT in our DFT code. rev-vdW-DF2 made the structures and vibrations, from starts that learned potentials proposed, and r²SCAN+rVV10, optB88-vdW and RPBE are single points on those structures. optB88-vdW is close kin to rev-vdW-DF2, so their agreement shows little, and RPBE has no dispersion, so it binds large fragments too weakly. A star marks what is adsorbed. Each fragment is alone in its cell on a clean face, where a film that grows is crowded and rough. Energies are electronic, with no zero-point energy unless they say so. The slab is Zr18Si36, with its lowest 30 atoms held, in a cell of 0.92 nm² by 25 Å, with a dipole correction. Its k-mesh is 2×2 shifted for structures and 3×3 for energies, which are extrapolated from a Gaussian smearing of 0.2 eV. Each energy had a search for lower electronic states. rev-vdW-DF2's also tested for a magnet, and the other methods have spin only where it found one. Wavenumbers are with the slab held still, so by the reduced mass the stretch of a bond to one of its atoms is too low, by up to about half where that atom is much the lighter. Reactants and products are each at their lowest found, and apart, from runs that aren't among those timed here. Atoms count as bonded within 1.22 times the sum of their covalent radii plus 0.1 Å, and hollows of different stacking aren't told apart.", "search": "The learned potential PET-MAD began 18 scans and 40 guesses with the bonds half made, and refined the lowest, which it also tried at 24 other places. Another learned potential climbed from 32 copies of the lowest tops. DFT tried 4 of the lowest paths, and a lower one may exist. Moves between sites and conformers are taken to be faster than the step. One calculator jumped between all these structures, which is the likely cause of any warning on its trajectory's energy.", "known_errors": ["Against 15 barriers of small molecules on Ru, Rh, Ir and NiAl, derived from measurements (three are those of functionals that match molecular beams, one of them RPBE), the mean absolute error was 0.41 eV (46% of the mean size) in rev-vdW-DF2, 0.50 (55%) in r²SCAN+rVV10, 0.35 (39%) in optB88-vdW and 0.16 (18%) in RPBE. On average rev-vdW-DF2 put the 7 from the gas 0.56 eV (77%) too low, the 5 splittings on the surface 0.29 eV (31%) too low and the 3 recombinations 0.28 eV (22%) too high. In rev-vdW-DF2, 29 differences between them of over 0.2 eV (0.87 on average) were 58% off, and 86% had the right sign. So rev-vdW-DF2 missed our pass mark (0.2 eV and 25%, with differences under 50% off and 85% right in sign). RPBE met it. Trends between faces are barely tested. No measured case had a halogen, a precursor or a large ligand, or was on Mo or a silicide.", "A random 162 steps were searched again on PET-MAD alone, about three times as hard and from another seed. In rev-vdW-DF2 its top was over 0.1 eV lower (about 14% of a typical barrier) in 24, and that much higher in 11. Only 10 of the lower ones were converged saddles that lead to the products, and those were at most 0.5 eV lower.", "As a test of the program alone, VASP made r²SCAN+rVV10 single points on the same structures for 1099 steps of smaller fragments without spin. Its barriers differed from our DFT code's by a mean 0.004 eV (0.6% of their mean size), and by at most 0.03."], "outcome": "The top is a saddle that was converged on DFT's forces, with a negative curvature along its mode. DFT relaxations from its two sides gave the structures before and after it. Those could stop at 0.05 eV/Å, so either may be a shelf and no true minimum.", "top_above_the_reactants_eV": {"rev-vdW-DF2": 0.93, "r²SCAN+rVV10": 1.05, "optB88-vdW": 1.01, "RPBE": 1.07, "range": "0.14 eV, 14% of their mean size (0.12 eV without RPBE)"}, "reaction_energy_eV": {"rev-vdW-DF2": -0.52, "r²SCAN+rVV10": -0.59, "optB88-vdW": -0.51, "RPBE": -0.43, "range": "0.16 eV, 31% of their mean size (0.08 eV without RPBE)", "signs": "agree"}, "rates": {"about": "By transition-state theory, at kT/h over the highest in free energy of the top and the two sides, with no tunnelling, diffusion or count of equivalent paths. Where two fragments meet, a constant is per site, and is to be multiplied by both coverages. The adsorbate's atoms vibrate harmonically on a rigid slab, with imaginary modes and those under 50 cm⁻¹ raised to that, which understates the entropy of what is loosely bound.", "°C": [200, 300, 400], "forward": {"rev-vdW-DF2_zero_point_change_to_the_top_eV": -0.16, "rev-vdW-DF2_prefactor_over_the_top_at_300_°C_per_s": "4.7e+12", "log10_rate_constant_per_s": {"rev-vdW-DF2": [4.4, 5.9, 6.9], "r²SCAN+rVV10": [3.2, 4.9, 6.1], "optB88-vdW": [3.5, 5.2, 6.3], "RPBE": [2.9, 4.7, 5.9], "range": [1.5, 1.2, 1.0], "range_without_RPBE": [1.2, 1.0, 0.8]}}, "backward": {"rev-vdW-DF2_zero_point_change_to_the_top_eV": -0.07, "rev-vdW-DF2_prefactor_over_the_top_at_300_°C_per_s": "8.6e+12", "log10_rate_constant_per_s": {"rev-vdW-DF2": [-1.9, 0.8, 2.6], "r²SCAN+rVV10": [-3.9, -0.9, 1.2], "optB88-vdW": [-2.6, 0.2, 2.1], "RPBE": [-2.4, 0.3, 2.2], "range": [2.0, 1.7, 1.4], "range_without_RPBE": [2.0, 1.7, 1.4]}}}, "in_rev-vdW-DF2": {"apart": {"CH2CHC*": "C to 1 Si and 2 Zr; C to 1 Zr; C to 1 Si", "CHCHC*": "C to 1 Si and 2 Zr; C to 1 Zr; C to 1 Si and 1 Zr", "H*": "H to 1 Si and 1 Zr"}, "along_the_path": {"before": {"eV_against_the_top_on_the_structures_mesh": -0.95, "parting_C4–H6_Å": 1.1, "bonded": "C to 1 Si and 2 Zr; C to 1 Zr; C to 1 Si"}, "top": {"eV_against_the_top_on_the_structures_mesh": 0.0, "parting_C4–H6_Å": 1.58, "bonded": "C to 1 Si and 2 Zr; C to 1 Zr; C to 1 Si and 1 Zr; H to 1 Zr"}, "after": {"eV_against_the_top_on_the_structures_mesh": -0.98, "parting_C4–H6_Å": 2.85, "bonded": "C to 1 Si and 2 Zr; C to 1 Zr; C to 1 Si and 1 Zr; H to 1 Si and 2 Zr"}}, "at_the_top": {"bonds_to_the_slab_Å": {"C1–Si(s)": [1.9], "C1–Zr(s)": [2.29, 2.37], "C2–Zr(s)": [2.46], "C4–Si(s)": [1.91], "C4–Zr(s)": [2.44], "H6–Zr(s)": [2.0]}, "own_bonds_Å": {"C1–C2": 1.41, "C2–H3": 1.1, "C2–C4": 1.45, "C4–H5": 1.1}, "bader_charge_e": -2.15, "bader_charges_e": {"C1": -1.21, "C2": -0.08, "H3": 0.04, "C4": -0.81, "H5": 0.07, "H6": -0.16}, "work_function_eV": {"clean": 4.95, "with_it": 4.53}, "d_band_centre_of_the_bonded_atoms_when_clean_eV": 1.31, "largest_move_of_a_slab_atom_Å": 0.25, "wavenumbers_cm-1": "1091i 227 331 344 400 446 497 565 682 835 939 1025 1177 1238 1350 1358 2941 3003", "structure_Å": "C1 0.00 0.00 0.42; C2 -0.16 -1.15 1.21; H3 -0.87 -1.11 2.06; C4 0.25 -2.50 0.87; H5 0.09 -3.24 1.66; H6 -1.05 -3.11 0.20; Zr(s) -0.90 -1.59 -1.09; Zr(s) 1.16 1.37 -1.02; Si(s) -1.48 1.15 0.13; Si(s) 1.45 -3.06 -0.51"}}, "run_times": ["a search for a fragment's poses with the learned potential PET-MAD (60 atoms): 239 s on 16 vCPUs (AMD EPYC).", "a search for a step's saddles with the learned potential PET-MAD (60 atoms): 594 s on 16 vCPUs (Intel Xeon).", "rev-vdW-DF2 search for a saddle and its ends in our DFT code, with the learned potential PET-MAD choosing the steps, 2 runs (60 atoms): 357 to 562 s each on 16 vCPUs (AMD EPYC).", "rev-vdW-DF2 relaxation of a slab in our DFT code (54 atoms): 18 s on 16 vCPUs (AMD EPYC).", "rev-vdW-DF2 single point on a slab in our DFT code, with a search for lower electronic states, 3 runs (54 to 60 atoms): 11 to 338 s each on 16 vCPUs (AMD EPYC, Intel Xeon).", "r²SCAN+rVV10 single point on a slab in our DFT code, with a search for lower electronic states, 2 runs (54 to 60 atoms): 105 to 145 s each on 16 vCPUs (Intel Xeon).", "optB88-vdW single point on a slab in our DFT code, with a search for lower electronic states, 2 runs (54 to 60 atoms): 50 to 52 s each on 16 vCPUs (Intel Xeon).", "RPBE single point on a slab in our DFT code, with a search for lower electronic states, 2 runs (54 to 60 atoms): 16 to 25 s each on 16 vCPUs (AMD EPYC).", "searches for saddles and their ends with a learned potential, and not DFT (60 atoms): 21 s on one shared H100.", "rev-vdW-DF2 force constants of an adsorbate by finite differences in our DFT code (60 atoms): 233 s on 16 vCPUs (AMD EPYC)."]}